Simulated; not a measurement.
{"formula": "CaWO4", "space_group": "I4_1/a", "property": "core-level binding energy in X-ray photoemission", "of": {"line": "W 4f7/2"}, "method": {"name": "HSE06 without the valence electrons' spin–orbit coupling, with a core electron taken out of one atom in a supercell of 96 atoms, and the valence electrons relaxed (ΔSCF)", "program": "dft", "known_error": "In our tests without moments, this calculation in HSE06 put 15 measured lines of elements past Ti too low by 0.4 to 2.8 eV, so only differences between one element's crystals should be set against measurements."}, "notes": ["The hole leaves the supercell charged. The DFT code adds 0.53 eV for its periodic images, with the electrons' permittivity of 3.6 that it gives in r²SCAN.", "Counted from the valence band's top, an energy tells as much of that top as of the atom's charge, and a spectrum that is counted from the Fermi level would lie higher.", "The energies are the calculation's own, with no measured line to set their scale. In the supercell, the DFT code's search for a lower state of the electrons was off. Satellites, vibrations and surfaces are left out.", "The remaining notes are on the crystal's structure and ground state.", "In a wide-gap oxide of Ti, V, Nb, Ta, Mo or W, the gap in r²SCAN is typically 0 to 15% below the measured edge of absorption, by our tests."], "structure": {"origin_choice": 2, "cell": {"a": 5.243, "c": 11.342}, "sites": [["Ca", "4a", 0, 0.25, 0.125], ["W", "4b", 0, 0.25, 0.625], ["O", "16f", 0.1533, 0.0086, 0.711]], "relaxed_in": "r²SCAN", "starting_structure": "a measured one from the Crystallography Open Database"}, "values": {"binding_energy_from_the_valence_band_top_eV": 32.06, "counted_from": "the valence band's top"}, "ground_state": {"method": "r²SCAN", "program": "dft", "energy_above_hull_meV_per_atom": 0, "magnetic_order": "none"}, "notes_on_the_results": {"notes": ["The same calculation in plain r²SCAN gives 33.12 eV. Part of that difference is the core's own, and alike in all of the element's crystals.", "The remaining notes are on the crystal's structure and ground state.", "An estimate puts this formula's other structure higher. It rests on a stored DFT result in the DFT code's r²SCAN+rVV10, shifted by a fit to the scale of the DFT code's r²SCAN. Only the shift depends on a structure that a learned potential relaxed."]}, "run_times": {"this_property": ["HSE06 single point (12 atoms, 72 k-points): 9 s on 16 vCPUs (AMD EPYC).", "r²SCAN DFPT permittivity and Born charges with their ground state (12 atoms, 75 k-points, further k-points of its own for the field's response): 5 s on 16 vCPUs (AMD EPYC).", "pydefect, image-charge correction: 2 s on 4 vCPUs (AMD EPYC).", "HSE06 ΔSCF core-level binding energy from a ground state and a spin-polarised core-hole run (96 atoms, 9 k-points): 23 min on 32 vCPUs (AMD EPYC).", "r²SCAN single point (12 atoms, 72 k-points): 4 s on 4 vCPUs (AMD EPYC).", "r²SCAN ΔSCF core-level binding energy from a ground state and a spin-polarised core-hole run (96 atoms, 9 k-points): 70 s on 16 vCPUs (AMD EPYC).", "Together these used 13 vCPU-hours."]}}